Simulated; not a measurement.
{"formula": "K2ZnCr2O8·2H2O", "space_group": "C2/c", "property": "band gap under pressure", "method": {"name": "r²SCAN, from cells of slightly less and more volume with the shape and atoms relaxed, at 0 K", "program": "dft", "known_error": "In our tests of r²SCAN on nine mostly stiff crystals without moments, the gap's dE/d ln V was on average 1.0 eV from the measured one and its dE/dP 7 meV per GPa, though a soft crystal's error per GPa can be many times that."}, "notes": ["The remaining notes are on the crystal's structure and ground state.", "In a chromate or an alkali metal's vanadate, the gap in r²SCAN can be too wide, as four were by 15 to 23% in our tests."], "caution": "Some of these results are doubtful; see the notes after them.", "values": {"gap_slope_with_pressure_meV_per_GPa": -3.3, "gap_slope_with_log_volume_eV": 0.1, "least_direct_gap_slope_with_log_volume_eV": 0.11, "hydrostatic_bulk_modulus_GPa": 31.5}, "structure": {"cell": {"a": 14.933, "b": 5.625, "c": 12.317, "beta": 116.87}, "sites": [["K", "8f", 0.1338, 0.1709, 0.0497], ["Zn", "4e", 0, 0.1486, 0.25], ["Cr", "8f", 0.1117, 0.3484, 0.7118], ["O", "8f", 0.0373, 0.4187, 0.1589], ["O", "8f", 0.0457, 0.0982, 0.6626], ["O", "8f", 0.1465, 0.1709, 0.3946], ["O", "8f", 0.1646, 0.3552, 0.86], ["O", "8f", 0.1973, 0.3623, 0.6645], ["H", "8f", 0.1545, 0.3432, 0.4065], ["H", "8f", 0.1979, 0.1312, 0.3685]], "relaxed_in": "r²SCAN", "starting_structure": "a calculated one from the Materials Project"}, "ground_state": {"method": "r²SCAN", "program": "dft", "energy_above_hull_meV_per_atom": 0, "band_gap_eV": 2.96, "magnetic_order": "none"}, "notes_on_the_results": {"notes": ["With 2% less and more volume (steps of 0.02 in ln V), and the shape and atoms relaxed, the pressure changes by +0.67 and −0.59 GPa, which is a bulk modulus of 31.5 GPa. Each 1% of volume changes a by 0.19%, b by 0.09% and c by 0.51%, and the angles too.", "The r²SCAN gap changes by −3 meV when squeezed and by +1 meV when stretched, so dE/d ln V is 0.10 eV and dE/dP is −3.3 meV per GPa. The two sides differ, so that slope is rough.", "The least direct gap changes by −3 meV when squeezed and by +2 meV when stretched, so its dE/d ln V is 0.11 eV and its dE/dP is −3.6 meV per GPa.", "A slope of under 1 eV in the volume is within the method's error, so even its sign is unsure."]}, "run_times": {"this_property": ["r²SCAN relaxation in a fixed cell, 7 runs (38 atoms, 108 k-points): from 20 s (2 steps) to 2.1 min (6 steps) on 16 vCPUs, summing to 5.9 min.", "r²SCAN single point with band energies, 3 runs (38 atoms, 24 k-points, bands at 33 k-points): 9 to 12 s each on 16 vCPUs (AMD EPYC), summing to 32 s.", "Together these used 1.7 vCPU-hours."]}}